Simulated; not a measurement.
{"formula": "Sc2PdZn16", "space_group": "R3m", "property": "plasma frequency and Fermi velocity", "method": {"name": "r²SCAN", "program": "The DFT code and BoltzTraP2 26.3.1", "known_error": "In our tests on 28 metals, its plasma frequencies missed the measured ones by 13% in the median and were mostly too high, most of all in the magnets Fe and FeSn, at 1.7 and 2.6 times the measured."}, "notes": ["BoltzTraP2 interpolated the bands from 1572 irreducible k-points. The sums over the Fermi surface are at 300 K, without spin–orbit coupling. The plasma frequency is Drude's, unscreened. All electrons are taken to have one mean free path λ, which isn't calculated. Correlations that make electrons heavier are left out."], "structure": {"cell": {"a": 8.731, "c": 12.862}, "sites": [["Sc", "3a", 0, 0, 0], ["Sc", "3a", 0, 0, 0.3323], ["Pd", "3a", 0, 0, 0.5673], ["Zn", "3a", 0, 0, 0.7701], ["Zn", "9b", 0.1637, 0.8363, 0.1485], ["Zn", "9b", 0.1659, 0.8341, 0.4975], ["Zn", "9b", 0.1736, 0.8264, 0.8463], ["Zn", "18c", 0.0354, 0.3681, 0.3302]], "relaxed_in": "r²SCAN", "starting_structure": "a calculated one from the Alexandria database"}, "values": {"plasma_frequency_eV": 3.59, "rms_fermi_velocity_1e5_m_per_s": 4.55, "resistivity_times_mean_free_path_1e-16_ohm_m2": 18.9, "lowest_plasma_frequency_eV": 3.36, "highest_plasma_frequency_eV": 4.01, "resistivity_times_mean_free_path_along_best_axis_1e-16_ohm_m2": 15.3, "resistivity_times_mean_free_path_along_worst_axis_1e-16_ohm_m2": 21.5}, "ground_state": {"method": "r²SCAN", "program": "dft", "energy_above_hull_meV_per_atom": 8, "magnetic_order": "none"}, "notes_on_the_results": {"notes": ["The plasma frequency is 3.36 eV in the ab plane and 4.01 along c, with a root mean square of 3.59. On their own k-mesh, these sums have 0.36 states per eV and atom at the Fermi level.", "The resistivity times λ is 21.5 × 10⁻¹⁶ Ω m² in the ab plane and 15.3 along c, with a harmonic mean of 18.9."]}, "run_times": {"this_property": ["r²SCAN single point with band energies, 9 runs (19 atoms, 175 k-points): from 19 s (bands at 44 k-points) to 3.6 min (bands at 1,572 k-points) on 16 vCPUs (AMD EPYC), summing to 11 min.", "BoltzTraP2, band interpolation and Boltzmann transport, 5 runs (19 atoms, 6 bands): from 3 s (44 irreducible k-points) to 15 s (1,572 irreducible k-points) on 4 vCPUs (Intel Xeon), summing to 30 s.", "Together these used 3.0 vCPU-hours."]}}